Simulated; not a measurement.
{"formula": "Ba2Ni4InSn", "space_group": "P-3m1", "property": "orbital make-up of the electronic states", "method": {"name": "r²SCAN, with Löwdin's projections of the states", "program": "our DFT code", "known_error": "In our tests on 61 crystals, our DFT code and VASP agreed within 0.05 eV on a centre and 1 point on a share nine times in ten, but another choice of orbitals often changes a share by 10 to 60% of itself, and typically moves a centre by 0.1 eV, or by 0.3 for an early metal's d and 0.7 for a metal's p."}, "notes": ["Our DFT code projects the states on free atoms' orbitals, made orthogonal by Löwdin's method, and our own script averages over energy, so counts and shares are approximate.", "A shell's centre is the mean energy of the middle 80% of its filled states, over all its element's atoms, and its marks are the means around their 10% and 90% points. Its count includes its share of the bonds, so a formally empty shell has one too.", "Energies are from the Fermi level, and states are counted down to −12 eV, or −17 for Ba 5p, In 5s, In 5p, Sn 5s and Sn 5p. A shell may have gaps between its marks, so its centre is a mean and needn't be a level. Weight in a distant band can pull a mark far out, and the centre too.", "Densities of states are of both spins, and are converged to about 5%, except beside narrow peaks and in dips. Those at the Fermi level are averaged over about 0.1 eV, so beside a steep edge they take in its tail.", "The rest of the states lies in shells that aren't named, such as most elements' outer s, or in no orbital, as between the atoms. Most metals' empty p shells aren't projected on, so their neighbours' counts and shares take in part of that weight.", "The empty d shell of Ba is projected on for the shares, and not for the counts.", "The d shell of Ba is wide enough to take in part of the neighbours' states, so its weight at the Fermi level can be too high.", "These states are calculated without spin–orbit coupling, which would split Ba 5p, In 5p and Sn 5p."], "values": {"filled_shells": {"Ba 5p": {"electrons_per_atom": 6.0, "centre_eV": -13.95, "lower_mark_eV": -14.2, "upper_mark_eV": -13.7}, "Ni 3d": {"electrons_per_atom": 9.0, "centre_eV": -1.56, "lower_mark_eV": -2.7, "upper_mark_eV": -0.7}, "In 5s": {"electrons_per_atom": 1.4, "centre_eV": -6.17, "lower_mark_eV": -7.5, "upper_mark_eV": -2.9}, "In 5p": {"electrons_per_atom": 2.8, "centre_eV": -2.51, "lower_mark_eV": -5.2, "upper_mark_eV": -0.5}, "Sn 5s": {"electrons_per_atom": 1.5, "centre_eV": -8.09, "lower_mark_eV": -9.0, "upper_mark_eV": -4.9}, "Sn 5p": {"electrons_per_atom": 3.5, "centre_eV": -2.98, "lower_mark_eV": -5.0, "upper_mark_eV": -0.7}}, "states_at_the_fermi_level_per_eV_per_atom": 0.69, "mean_states_per_eV_per_atom_in_ranges_from_the_fermi_level": {"−1.5 to 0 eV": 1.64, "−0.3 to 0 eV": 0.62, "0 to 0.3 eV": 0.76, "0 to 1.5 eV": 0.67}, "shares_at_the_fermi_level_percent": {"Ni 3d": 53, "Ba 5d": 14, "Sn 5p": 11, "In 5p": 10, "In 5s": 1, "the rest": 11}, "states_at_the_fermi_level_per_eV_per_atom_of_its_element": {"Ba 5d": 0.39, "Ni 3d": 0.73, "In 5s": 0.041, "In 5p": 0.55, "Sn 5s": 0.023, "Sn 5p": 0.61}}, "structure": {"cell": {"a": 4.412, "c": 11.063}, "sites": [["Ba", "2d", "1/3", "2/3", 0.2497], ["Ni", "2d", "1/3", "2/3", 0.5266], ["Ni", "2d", "1/3", "2/3", 0.9791], ["In", "1a", 0, 0, 0], ["Sn", "1b", 0, 0, 0.5]], "relaxed_in": "r²SCAN", "starting_structure": "a calculated one from the Open Quantum Materials Database"}, "ground_state": {"method": "r²SCAN", "program": "our DFT code", "energy_above_hull_meV_per_atom": 134, "magnetic_order": "none"}, "notes_on_the_results": {"notes": ["Within 1.5 eV of the Fermi level the density of states, per eV and atom and averaged over about 0.1 eV, is highest (3.09) at −1.35 eV. It stays above half of that from −2.12 to −0.73 eV, which reaches beyond those 1.5 eV. Within 1.5 eV of the Fermi level it is lowest (0.45) at the upper end of that range."]}, "run_times": {"this_property": ["Our DFT code, r²SCAN single point with density of states, 2 runs (8 atoms, 324 k-points, 1,734-point k-mesh for the density of states): 20 to 26 s each on 16 vCPUs (AMD EPYC).", "Of these, the runs added for the analysis of the shells (methods run: r²SCAN) used 5.3 vCPU-minutes.", "Of these, the runs added for the analysis of the Fermi level (methods run: r²SCAN) used 6.9 vCPU-minutes.", "A calculation may also rest on runs that weren't added for it."]}}